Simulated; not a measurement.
{"formula": "ScNiAl2", "space_group": "Cmcm", "property": "vacancy", "of": {"defect": "Ni vacancy", "charge": 0}, "method": {"name": "r²SCAN supercell, relaxed in a fixed cell", "program": "dft", "known_error": "In 25 pure metals the vacancy's energy was 0.3 eV from the measured one on average and up to 1.1 eV off; no alloy or metallic compound was checked, and of magnetic compounds only two oxides, whose O vacancies were 0.3 and 0.9 eV too high."}, "notes": ["It is in a supercell of 48 atoms that repeats every 9.5 Å.", "In the compound the chemical potential of Ni is at most its element's, and wherever it is lower, the vacancy costs less by as much."], "structure": {"cell": {"a": 3.99, "b": 9.498, "c": 6.656}, "sites": [["Sc", "4c", 0, 0.0662, 0.25], ["Ni", "4c", 0, 0.7897, 0.25], ["Al", "8f", 0, 0.3518, 0.0513]], "relaxed_in": "r²SCAN", "starting_structure": "a calculated one from the Materials Project"}, "values": {"formation_energy_with_its_atom_put_in_its_element_eV": 2.3, "the_same_with_no_atom_moved_eV": 2.41, "element_as": "ferromagnetic fcc Ni (space group Fm-3m)", "change_of_net_moment_muB": 0.0}, "ground_state": {"method": "r²SCAN", "program": "dft", "energy_above_hull_meV_per_atom": 0, "magnetic_order": "none"}, "notes_on_the_results": {"notes": ["Relaxing moves the nearest atoms: 6 Al by between 0.08 Å inwards and 0.06 Å outwards; 1 Sc by 0.12 Å inwards.", "A learned potential (PET-OMat) gave DFT its first guess, and found no other low minimum by pushing the atoms around this vacancy."]}, "run_times": {"this_property": ["The learned potential PET-OMat, relaxations of a supercell with a vacancy (47 atoms, 1 defect position): 33 s on 16 vCPUs (AMD EPYC).", "r²SCAN relaxation in a fixed cell, 2 runs (3×3×3 k-mesh, 4 steps): 23 s (47 atoms) and 25 s (48 atoms) on 16 vCPUs (AMD EPYC).", "r²SCAN single point, 5 runs: from 8 s (8 atoms, 1,296 k-points) to 69 s (47 atoms, 6×6×6 k-mesh) on 16 vCPUs (AMD EPYC), summing to 2.8 min.", "r²SCAN single point (8 atoms, 162 k-points): 7 s on 4 vCPUs (AMD EPYC).", "Together these used 66 vCPU-minutes.", "Its runs, timed or not, include those on the perfect crystal, but not any shared ones behind its element's energy."]}}